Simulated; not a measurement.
{"formula": "YSc5In4", "space_group": "P4/mmm", "property": "orbital make-up of the electronic states", "method": {"name": "r²SCAN, with Löwdin's projections of the states", "program": "our DFT code", "known_error": "In our tests on 61 crystals, our DFT code and VASP agreed within 0.05 eV on a centre and 1 point on a share nine times in ten, but another choice of orbitals often changes a share by 10 to 60% of itself, and typically moves a centre by 0.1 eV, or by 0.3 for an early metal's d and 0.7 for a metal's p."}, "notes": ["Our DFT code projects the states on free atoms' orbitals, made orthogonal by Löwdin's method, and our own script averages over energy, so counts and shares are approximate.", "A shell's centre is the mean energy of the middle 80% of its filled states, over all its element's atoms, and its marks are the means around their 10% and 90% points. Its count includes its share of the bonds, so a formally empty shell has one too.", "Energies are from the Fermi level, and states are counted down to −17 eV. A shell may have gaps between its marks, so its centre is a mean and needn't be a level. Weight in a distant band can pull a mark far out, and the centre too.", "Densities of states are of both spins, and are converged to about 5%, except beside narrow peaks and in dips. Those at the Fermi level are averaged over about 0.1 eV, so beside a steep edge they take in its tail.", "The rest of the states lies in shells that aren't named, such as most elements' outer s, or in no orbital, as between the atoms. Most metals' empty p shells aren't projected on, so their neighbours' counts and shares take in part of that weight.", "The d shells of Y and Sc are wide enough to take in part of the neighbours' states, so their weight in the filled states and at the Fermi level can be too high.", "These states are calculated without spin–orbit coupling, which would split In 5p.", "The remaining notes are on the crystal's structure and ground state.", "r²SCAN can give a metal moments that are too large, or that the real one lacks, and can choose the wrong order."], "caution": "The crystal's structure or ground state is in some doubt; see the notes after the results.", "structure": {"cell": {"a": 3.314, "c": 21.537}, "sites": [["Y", "1a", 0, 0, 0], ["Sc", "1d", 0.5, 0.5, 0.5], ["Sc", "2h", 0.5, 0.5, 0.1166], ["Sc", "2h", 0.5, 0.5, 0.3076], ["In", "2g", 0, 0, 0.2119], ["In", "2g", 0, 0, 0.4037]], "relaxed_in": "r²SCAN", "starting_structure": "a calculated one from the Alexandria database"}, "values": {"filled_shells": {"Y 4d": {"electrons_per_atom": 2.3, "centre_eV": -0.96, "lower_mark_eV": -2.1, "upper_mark_eV": -0.2}, "Sc 3d": {"electrons_per_atom": 1.8, "centre_eV": -1.33, "lower_mark_eV": -4.3, "upper_mark_eV": -0.3}, "In 5s": {"electrons_per_atom": 1.2, "centre_eV": -5.93, "lower_mark_eV": -7.9, "upper_mark_eV": -2.8}, "In 5p": {"electrons_per_atom": 2.5, "centre_eV": -2.53, "lower_mark_eV": -6.1, "upper_mark_eV": -0.8}}, "states_at_the_fermi_level_per_eV_per_atom": 0.59, "mean_states_per_eV_per_atom_in_ranges_from_the_fermi_level": {"−1.5 to 0 eV": 0.74, "−0.3 to 0 eV": 0.6, "0 to 0.3 eV": 0.57, "0 to 1.5 eV": 0.96}, "shares_at_the_fermi_level_percent": {"Sc 3d": 65, "In 5p": 12, "Y 4d": 11, "In 5s": 2, "the rest": 9}, "states_at_the_fermi_level_per_eV_per_atom_of_its_element": {"Y 4d": 0.68, "Sc 3d": 0.77, "In 5s": 0.022, "In 5p": 0.18}}, "ground_state": {"method": "r²SCAN", "program": "our DFT code", "energy_above_hull_meV_per_atom": 107, "magnetic_order": "antiferromagnetic", "kind_of_order_is_decided_in_this_method": false}, "notes_on_the_results": {"notes": ["Within 1.5 eV of the Fermi level the density of states, per eV and atom and averaged over about 0.1 eV, is highest (1.34) at +1.05 eV. Within 1.5 eV of the Fermi level it is lowest (0.55) at −0.25 eV.", "The remaining notes are on the crystal's structure and ground state.", "The magnetic order is undecided, since the lowest states are too close to rank with confidence."]}, "run_times": {"this_property": ["Our DFT code, r²SCAN single point with density of states (20 atoms, 363 k-points, 1,200-point k-mesh for the density of states, spin-polarised): 2.2 min on 16 vCPUs (AMD EPYC)."]}}